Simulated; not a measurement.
{"material": "amorphous SiO₂/largely crystalline HfO₂ with an oxide layer of 75% Al and 25% Li", "family": "dipole layers between amorphous silica and largely crystalline hafnia", "design": {"dopant": "Al", "codopant": "Li", "share": 25}, "added_cations_1e14_per_cm2": {"Al": 5.44, "Li": 1.81}, "method": "Learned potentials made this structure. NEP89 quenched the two films, and PET-MAD relaxed them, and then, with every mass set to 25 u, melted the middle of the stack at 5000 K, held it at 3200 K for 4.5 ps, cooled it to 1400 K in 9 ps and then to 100 K, and relaxed it. r²SCAN at 500 eV (PAW, Γ point, dipole correction) then relaxed it for up to 12 steps, towards 0.12 eV/Å. Atoms tagged 0 stayed where the potentials put them, and those tagged 2 moved as one body. The undoped stacks' and crystalline oxides' values were calculated beforehand in the DFT code, with the same PAW files. A threshold shift is the vacuum step of a blank, which is the same stack with a layer of HfO₂, less this stack's.", "check_against_measurements": "This method missed its check: for six elements, differences between mean shifts were 0.32 V off, where 0.25 was allowed and predicting no change gives 0.44. That supports a large change's direction, and not its size. The other quantities are unchecked. Measured with Al alone, in other stacks: +40 mV for each 10¹⁴/cm² (Suarez-Segovia et al., IEEE Electron Device Letters), and +0.12 V for 0.56 nm of its oxide (Zheng et al., IEEE Transactions on Electron Devices, 2022). No measured shift was compared for Li.", "limits": "There is no silicon channel, gate metal or fixed charge, and the layer was put at the interface by hand. The potentials have no explicit long-range electrostatics. PET-MAD's energies favour large dipoles more than r²SCAN's do, so it probably exaggerates differences between layers. The slab's free faces can set its gap. The melt's height is fixed by an assumed volume for each oxide, which the added thickness mostly repeats.", "note": "This is one small glass. Its step scatters from glass to glass by 0.6 to 1.2 V, depending on the layer, so only the mean of many is a prediction. A state's shares are as the DFT code divides it among the atoms, and another division would give other shares.", "zero_of_the_shifts": "The blank only adds HfO₂ to HfO₂, which should shift nothing, yet its vacuum step lies 0.26 ± 0.05 V from that of the stack with no layer, for an unknown cause. So the zero of these shifts is unsure by about that much, and those from the blank were mostly more negative than the measured ones.", "threshold_shift_of_all_cells_V": {"mean": -0.305, "standard_error": 0.081, "cells": 128, "mean_from_the_stack_with_no_layer": -0.041}, "r2SCAN": {"vacuum_step_hafnia_less_silica_eV": -1.637, "slab_gap_eV": 4.17, "highest_filled_state_shares": {"Si": 0.04, "O": 0.93, "Hf": 0.0, "Al": 0.0, "Li": 0.03}, "lowest_empty_state_shares": {"Si": 0.0, "O": 0.45, "Hf": 0.53, "Al": 0.02, "Li": 0.0}, "threshold_shift_V": 0.093, "largest_force_left_eV_per_angstrom": 0.115, "dopants": {"Al": {"effective_coordination_number": 4.04, "oxygen_bond_angstrom": 1.78, "share_of_its_oxygens_on_Si": 0.43, "share_of_its_oxygens_on_Hf": 0.57}, "Li": {"effective_coordination_number": 1.96, "oxygen_bond_angstrom": 1.889, "share_of_its_oxygens_on_Si": 1.0, "share_of_its_oxygens_on_Hf": 0.33}}, "Si_O_Si_bridges": 41, "oxygens_on_one_Si": 14, "O_O_bonds": 0}, "structure_from_the_learned_potentials": {"cell_angstrom": [10.5, 10.5, 28.0], "elements": "Si O Si Si Si O O O O Si O O Si O O O O O Si O O Si O O Si Si O Si O Si O O O O Si O O Si O Si O O O Si Si O Si Si Si O Si O O O Si O O O O O O O O Si O O O O O Si O O Hf O Hf O O O O O O Hf O O O Hf Hf O Hf O O Hf Hf Hf O O Hf O Hf O O Hf Hf Hf O Hf O O O Hf O O Hf Hf Hf O O O O O O Hf O O Hf O O O O O O O O O O Hf O O Hf Hf O O O O Al Li O Al Al O O O O O O O O Al Al Al Li O", "tags": "000010011100010000011100110110011101101110000110110000111001101111001000221212122212212122222111211121122122221122122121122111222221111112111111111111111111111111", "positions_angstrom": [[8.664, 9.329, 6.198], [10.185, 8.838, 6.137], [7.684, 6.596, 6.051], [7.259, 2.282, 8.477], [8.902, 7.331, 11.083], [2.057, 10.131, 6.119], [5.978, 1.662, 7.683], [2.965, 6.155, 11.944], [5.274, 7.388, 11.669], [2.769, 2.349, 9.049], [9.453, 3.037, 5.204], [3.985, 9.291, 7.594], [4.941, 5.082, 6.224], [9.82, 10.105, 9.964], [10.035, 4.465, 7.453], [1.264, 8.725, 8.183], [8.048, 9.364, 7.718], [1.68, 3.224, 8.25], [7.469, 8.053, 8.518], [3.21, 8.608, 12.899], [3.663, 7.295, 9.561], [1.82, 9.282, 12.348], [6.226, 5.941, 5.708], [8.746, 0.332, 5.588], [5.221, 4.331, 9.128], [4.132, 6.467, 10.892], [8.416, 2.32, 7.362], [8.617, 0.51, 10.722], [4.159, 3.136, 9.249], [5.539, 1.998, 6.137], [4.389, 0.881, 5.867], [9.454, 6.631, 14.221], [10.263, 7.527, 10.171], [8.061, 1.644, 9.692], [3.386, 0.126, 6.908], [2.362, 1.763, 10.504], [0.45, 4.812, 9.888], [2.026, 5.938, 6.072], [7.228, 10.304, 11.108], [4.774, 8.086, 13.003], [6.744, 3.729, 9.05], [6.88, 1.986, 5.215], [7.811, 8.13, 5.45], [4.512, 8.522, 8.895], [0.859, 4.606, 8.367], [9.153, 1.323, 12.018], [2.852, 1.51, 12.018], [1.22, 8.806, 6.561], [2.39, 3.725, 14.129], [5.048, 5.204, 10.454], [9.922, 4.499, 5.824], [8.8, 5.603, 5.429], [1.813, 5.718, 7.673], [5.887, 7.891, 8.377], [9.696, 8.133, 13.722], [2.578, 2.928, 12.731], [5.611, 9.466, 13.128], [4.932, 5.23, 7.828], [3.539, 5.602, 5.606], [1.656, 9.166, 10.757], [1.899, 0.353, 12.706], [0.9, 5.006, 5.308], [4.699, 9.632, 10.066], [0.47, 8.921, 9.665], [7.764, 7.81, 10.061], [8.657, 5.833, 11.702], [4.967, 3.49, 5.913], [1.839, 7.519, 5.819], [0.794, 8.283, 13.176], [8.409, 1.913, 5.791], [7.998, 6.759, 7.666], [3.024, 1.074, 8.152], [6.408, 5.327, 21.27], [7.52, 3.577, 20.979], [1.825, 8.696, 17.287], [10.241, 0.075, 20.782], [1.181, 0.23, 17.149], [7.85, 1.828, 22.793], [5.837, 7.028, 16.819], [5.041, 1.825, 22.745], [10.24, 3.57, 20.778], [3.744, 0.074, 22.369], [3.162, 6.005, 16.033], [2.271, 0.074, 20.977], [7.521, 0.079, 20.98], [5.437, 0.608, 14.406], [1.156, 1.824, 21.259], [3.681, 2.061, 18.063], [1.158, 8.824, 21.261], [2.599, 8.825, 22.791], [2.599, 1.827, 22.785], [8.996, 3.574, 22.367], [1.158, 5.323, 21.26], [0.07, 3.568, 18.586], [6.394, 2.382, 19.039], [9.424, 3.729, 16.746], [6.409, 8.829, 21.268], [6.764, 10.143, 15.667], [7.138, 8.596, 17.243], [6.252, 5.214, 19.161], [4.992, 0.077, 20.786], [4.907, 6.97, 18.667], [10.022, 6.806, 18.707], [8.995, 0.077, 22.368], [7.852, 5.326, 22.796], [2.413, 1.792, 16.647], [10.293, 1.825, 22.738], [5.042, 5.326, 22.744], [2.27, 7.074, 20.978], [6.405, 1.828, 21.269], [3.789, 1.044, 15.396], [6.738, 1.84, 13.737], [3.744, 7.074, 22.37], [3.742, 3.574, 22.369], [10.119, 0.361, 18.672], [10.238, 7.073, 20.778], [5.042, 8.824, 22.741], [3.431, 8.228, 18.25], [2.599, 5.324, 22.79], [0.991, 1.823, 19.147], [3.877, 3.906, 14.77], [8.998, 7.075, 22.369], [7.852, 8.831, 22.795], [1.677, 3.73, 17.278], [4.759, 3.53, 18.708], [9.329, 9.234, 14.801], [4.991, 7.075, 20.785], [10.294, 5.323, 22.735], [4.991, 3.575, 20.786], [2.271, 3.576, 20.973], [10.294, 8.82, 22.737], [6.298, 8.582, 18.995], [0.425, 8.847, 18.951], [8.704, 10.171, 17.362], [5.957, 4.013, 16.923], [2.508, 6.877, 14.31], [1.045, 5.326, 19.16], [7.52, 7.078, 20.985], [7.642, 3.719, 18.17], [5.277, 5.322, 15.466], [1.289, 2.754, 14.988], [9.009, 2.131, 18.651], [3.685, 5.308, 18.497], [0.973, 6.828, 17.274], [5.544, 10.299, 11.382], [9.158, 4.602, 10.241], [4.605, 7.068, 14.239], [10.003, 3.121, 15.221], [8.43, 2.082, 13.394], [1.562, 5.104, 13.946], [9.175, 1.529, 14.968], [4.424, 1.006, 12.207], [6.824, 5.333, 14.282], [8.603, 7.429, 17.536], [9.004, 5.019, 18.897], [8.88, 8.368, 12.331], [2.119, 8.468, 15.4], [8.411, 5.407, 13.501], [2.198, 5.448, 17.487], [8.569, 0.033, 15.632], [1.415, 5.218, 11.431], [9.114, 3.74, 13.752]]}, "structure_after_r2SCAN": {"cell_angstrom": [10.5, 10.5, 28.0], "elements": "Si O Si Si Si O O O O Si O O Si O O O O O Si O O Si O O Si Si O Si O Si O O O O Si O O Si O Si O O O Si Si O Si Si Si O Si O O O Si O O O O O O O O Si O O O O O Si O O Hf O Hf O O O O O O Hf O O O Hf Hf O Hf O O Hf Hf Hf O O Hf O Hf O O Hf Hf Hf O Hf O O O Hf O O Hf Hf Hf O O O O O O Hf O O Hf O O O O O O O O O O Hf O O Hf Hf O O O O Al Li O Al Al O O O O O O O O Al Al Al Li O", "tags": "000010011100010000011100110110011101101110000110110000111001101111001000221212122212212122222111211121122122221122122121122111222221111112111111111111111111111111", "positions_angstrom": [[8.664, 9.329, 6.198], [10.185, 8.838, 6.137], [7.684, 6.596, 6.051], [7.259, 2.282, 8.477], [9.025, 7.412, 11.044], [2.057, 10.131, 6.119], [5.978, 1.662, 7.683], [3.098, 6.222, 11.973], [5.441, 7.42, 11.52], [2.782, 2.361, 9.03], [9.453, 3.037, 5.204], [3.985, 9.291, 7.594], [4.941, 5.082, 6.224], [9.903, 10.172, 9.852], [10.035, 4.465, 7.453], [1.264, 8.725, 8.183], [8.048, 9.364, 7.718], [1.68, 3.224, 8.25], [7.469, 8.053, 8.518], [3.456, 8.686, 12.694], [3.664, 7.306, 9.568], [2.049, 9.4, 12.27], [6.226, 5.941, 5.708], [8.746, 0.332, 5.588], [5.232, 4.327, 9.112], [4.232, 6.498, 10.872], [8.416, 2.32, 7.362], [8.741, 0.567, 10.642], [4.181, 3.128, 9.214], [5.539, 1.998, 6.137], [4.389, 0.881, 5.867], [9.776, 6.696, 14.109], [10.395, 7.601, 10.176], [8.118, 1.742, 9.7], [3.386, 0.126, 6.908], [2.406, 1.812, 10.501], [0.489, 4.836, 9.893], [2.026, 5.938, 6.072], [7.368, 10.324, 11.002], [5.021, 8.193, 12.843], [6.75, 3.737, 9.027], [6.88, 1.986, 5.215], [7.811, 8.13, 5.45], [4.512, 8.522, 8.895], [0.859, 4.606, 8.367], [9.355, 1.344, 11.915], [3.059, 1.617, 11.96], [1.22, 8.806, 6.561], [2.712, 3.822, 14.062], [5.06, 5.184, 10.447], [9.922, 4.499, 5.824], [8.8, 5.603, 5.429], [1.813, 5.718, 7.673], [5.887, 7.891, 8.377], [9.96, 8.21, 13.632], [2.872, 3.067, 12.636], [5.834, 9.576, 12.984], [4.932, 5.23, 7.828], [3.539, 5.602, 5.606], [1.757, 9.328, 10.697], [2.166, 0.449, 12.706], [0.9, 5.006, 5.308], [4.759, 9.657, 10.033], [0.557, 8.997, 9.65], [7.857, 7.847, 10.043], [8.818, 5.906, 11.63], [4.967, 3.49, 5.913], [1.839, 7.519, 5.819], [1.039, 8.382, 13.085], [8.409, 1.913, 5.791], [7.998, 6.759, 7.666], [3.024, 1.074, 8.152], [6.97, 5.554, 21.042], [8.082, 3.804, 20.752], [2.315, 8.894, 17.066], [10.803, 0.302, 20.554], [1.646, 0.403, 16.956], [8.412, 2.055, 22.566], [6.299, 7.204, 16.607], [5.603, 2.052, 22.518], [10.802, 3.797, 20.55], [4.306, 0.301, 22.141], [3.59, 6.175, 15.871], [2.833, 0.301, 20.749], [8.083, 0.306, 20.752], [5.806, 0.725, 14.276], [1.718, 2.051, 21.031], [4.178, 2.251, 17.936], [1.72, 9.052, 21.034], [3.161, 9.052, 22.564], [3.161, 2.054, 22.557], [9.558, 3.802, 22.139], [1.72, 5.55, 21.032], [0.572, 3.78, 18.371], [6.919, 2.592, 18.832], [9.869, 3.897, 16.541], [6.971, 9.056, 21.04], [7.17, 10.312, 15.499], [7.613, 8.762, 17.019], [6.783, 5.442, 18.944], [5.554, 0.304, 20.558], [5.41, 7.176, 18.463], [10.522, 7.032, 18.493], [9.557, 0.304, 22.141], [8.414, 5.553, 22.568], [2.877, 1.987, 16.546], [10.855, 2.052, 22.51], [5.604, 5.553, 22.517], [2.832, 7.302, 20.75], [6.967, 2.055, 21.041], [4.21, 1.149, 15.315], [7.029, 2.018, 13.589], [4.306, 7.301, 22.142], [4.304, 3.802, 22.141], [10.62, 0.564, 18.46], [10.8, 7.3, 20.55], [5.604, 9.051, 22.514], [3.93, 8.424, 18.02], [3.161, 5.551, 22.563], [1.524, 2.036, 18.901], [4.193, 3.988, 14.71], [9.56, 7.302, 22.142], [8.414, 9.058, 22.568], [2.17, 3.949, 17.077], [5.268, 3.729, 18.501], [9.64, 9.295, 14.74], [5.553, 7.302, 20.557], [10.856, 5.55, 22.507], [5.553, 3.802, 20.558], [2.833, 3.803, 20.746], [10.856, 9.047, 22.51], [6.813, 8.78, 18.779], [0.931, 9.048, 18.743], [9.158, 10.376, 17.205], [6.415, 4.191, 16.743], [2.797, 6.969, 14.163], [1.576, 5.55, 18.939], [8.082, 7.305, 20.757], [8.152, 3.938, 17.961], [5.619, 5.474, 15.328], [1.654, 2.792, 14.883], [9.534, 2.342, 18.463], [4.2, 5.512, 18.296], [1.448, 7.032, 17.053], [5.686, 10.399, 11.248], [9.202, 4.631, 10.2], [4.9, 7.171, 14.064], [10.398, 3.248, 15.02], [8.723, 2.21, 13.263], [1.823, 5.173, 13.978], [9.533, 1.671, 14.792], [4.641, 1.141, 12.051], [7.129, 5.448, 14.125], [9.098, 7.63, 17.333], [9.531, 5.232, 18.688], [9.054, 8.449, 12.297], [2.545, 8.648, 15.184], [8.712, 5.492, 13.397], [2.674, 5.658, 17.335], [8.969, 0.192, 15.48], [1.496, 5.292, 11.4], [9.45, 3.848, 13.578]]}, "run_times": ["melt and quench of 2 cells with the learned potential PET-MAD, 64 runs (162 atoms): 2,732 to 5,122 s each on 4 vCPUs (AMD EPYC, Intel Xeon).", "r²SCAN relaxation, 128 runs (162 atoms): 128 to 1,038 s each on 16 vCPUs (AMD EPYC, Intel Xeon).", "HSE06 single point, 4 runs (162 atoms): 562 to 957 s each on 16 vCPUs (AMD EPYC, Intel Xeon)."]}